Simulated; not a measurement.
{"material": "AlN with Ca on 16.7% of the cation sites and Ti on 16.7% of the cation sites, as a (0001) film at +3% biaxial strain", "series": ["AlN with 8 X on cation sites and 8 Ti on cation sites, in a cell of 48 formula units, as a film at +3% strain: the element X changes", "AlN with n Ca on cation sites and n Ti on cation sites, in a cell of 48 formula units, as a film at +3% strain: the number n changes", "AlN with 8 Ca on cation sites and 8 Ti on cation sites, in a cell of 48 formula units, as a film: the strain changes", "AlN with 8 Ca on cation sites and 8 X on cation sites, in a cell of 48 formula units, as a film at +3% strain: the element X changes"], "method": "Plane-wave PAW DFT in our DFT code, with static nuclei, in a neutral periodic cell of 48 formula units, Al32Ca8Ti8N48. Structures were searched with the learned potential PET-MAD, which also proposed the steps, and relaxed on r²SCAN+rVV10's forces at the k-point (¼, ¼, ¼). Values in r²SCAN, PBEsol and LDA are each relaxed again in that functional, on its own lattice, and HSE06's are single points on the r²SCAN+rVV10 structures. Energies, gaps and charges are taken on four k-points that include Γ, after a search for lower electronic states, which also tries spin in the main method, and in the others if the gap is narrow. A gap is between the last filled and the first empty level there, a defect's included. The smooth cutoff is centred at 570 eV, or 510 eV in HSE06. The film is a bulk cell with no surfaces, whose plane is held at this strain from the same composition's stress-free wurtzite phase (positive is tensile). Its height is free. The cations are in one fixed quasi-random arrangement. VASP 6.6.1 repeated the r²SCAN+rVV10 points at (¼, ¼, ¼) and 600 eV. Coordinations are Hoppe's effective ones, with their weighted bond lengths. The layered structure is the wurtzite's own cell, relaxed with each column's mean buckling held at zero, so it needn't be a minimum. Two cells' levels are lined up by the mean electrostatic potential at their N atoms. There is no vibrational, surface or interface energy.", "known_errors": ["The checks against measurements give mean differences, for r²SCAN+rVV10 unless another method is named. Our marks were set beforehand. A value's is in brackets, and changes between compositions or stresses have to be within 50% of their size, with 80% going the right way.", "The lattice constant a, against AlScN and GaScN films: 0.8% off on 13 values (mark 1%); the changes are 31% off; 9 of 9 go the right way. This met our marks.", "The ratio c/a, against AlScN, AlBN, GaScN and ZnMgO films: 0.9% off on 20 values (mark 1.5%); the changes are 33% off; 12 of 12 go the right way. This met our marks.", "The HSE06 gap, against AlScN, AlBN, AlYN and ZnMgO films: 12% off on 13 values (mark 10%); the changes are 39% off; 7 of 8 go the right way. This missed our marks.", "The dopant's share past which rock salt is lower than wurtzite, against where it first appears in films: 33% off on 4 values (mark 25%). This missed our marks. It's 49% against 35 to 40% in AlScN, 37% against 58% in ZnMgO, and 19% against 30% in AlCrN.", "Other dopants weren't checked, nor the effects of vacancies or strain.", "VASP's r²SCAN+rVV10 differs by 1% on 7 energies (of 339 meV per formula unit on average).", "In undoped crystals, on 33 energies (of 350 meV per formula unit on average), the differences from the RPA are 3% for r²SCAN+rVV10, 5% for r²SCAN, 9% for PBEsol, 6% for LDA and 4% for HSE06.", "A doped cell's stress-free phases are searched twice, the second time harder. So a lower form may remain.", "Another quasi-random arrangement of the dopants changed 36 energies between phases by 5% on average, and 27 meV per formula unit at most."], "energy_over_the_wurtzite_phase_meV_per_formula_unit": {"layered hexagonal (held flat)": {"r²SCAN+rVV10": 160.1, "r²SCAN": 171.1, "PBEsol": 122.4, "LDA": 112.9, "HSE06": 164.7, "r²SCAN+rVV10 in VASP": 154.4, "methods_agree_on_the_sign": "yes"}}, "lowest_of_these": {"r²SCAN+rVV10": "wurtzite", "r²SCAN": "wurtzite", "PBEsol": "wurtzite", "LDA": "wurtzite", "HSE06": "wurtzite", "r²SCAN+rVV10 in VASP": "wurtzite"}, "changes": {"from": "AlN with Ca on 16.7% of the cation sites and Ti on 16.7% of the cation sites, as a (0001) film at 0% biaxial strain", "the layered hexagonal (held flat) phase's energy over the wurtzite phase's, in meV per formula unit": {"r²SCAN+rVV10": -174.3, "r²SCAN": -172.5, "PBEsol": -166.9, "LDA": -172.5, "HSE06": -172.2, "r²SCAN+rVV10 in VASP": -176.1, "methods_agree_on_the_sign": "yes"}, "the wurtzite phase's gap, in eV": {"r²SCAN+rVV10": -0.01, "r²SCAN": -0.01, "PBEsol": 0.0, "LDA": -0.01, "HSE06": 0.01, "methods_agree_on_the_sign": "too close to tell"}, "the wurtzite phase's last filled and first empty levels, in eV": {"HSE06": [0.05, 0.06]}}, "phases": {"wurtzite": {"search": "PET-MAD relaxed 17 starts, of which 17 kept this phase, and r²SCAN+rVV10 refined 1.", "r²SCAN+rVV10": {"a_A": 3.347, "c_A": 4.945, "c_over_a": 1.477, "mean_u": 0.4004, "least_and_most_buckling_of_a_column_A": [0.09, 0.64], "volume_per_cation_site_A3": 23.99, "by_element": {"Al": {"coordination": 3.8, "bond_A": 1.925, "bader_charge_e": 2.48}, "Ca": {"coordination": 4.3, "bond_A": 2.31, "bader_charge_e": 1.45}, "Ti": {"coordination": 3.8, "bond_A": 1.943, "bader_charge_e": 2.03}, "N": {"coordination": 3.5, "bond_A": 1.941, "bader_charge_e": -2.23}}, "mean_stress_in_the_plane_GPa": 8.5}, "r²SCAN": {"a_A": 3.352, "c_A": 4.961}, "PBEsol": {"a_A": 3.352, "c_A": 4.921}, "LDA": {"a_A": 3.326, "c_A": 4.866}, "gap_eV": {"r²SCAN+rVV10": 1.6, "r²SCAN": 1.61, "PBEsol": 1.36, "LDA": 1.32, "HSE06": 2.49}}, "layered hexagonal (held flat)": {"r²SCAN+rVV10": {"a_A": 3.347, "c_A": 4.411, "c_over_a": 1.318, "mean_u": 0.5, "least_and_most_buckling_of_a_column_A": [0.0, 0.0], "volume_per_cation_site_A3": 21.4, "by_element": {"Al": {"coordination": 4.0, "bond_A": 1.919, "bader_charge_e": 2.51}, "Ca": {"coordination": 4.8, "bond_A": 2.221, "bader_charge_e": 1.39}, "Ti": {"coordination": 4.2, "bond_A": 1.956, "bader_charge_e": 2.04}, "N": {"coordination": 3.8, "bond_A": 1.945, "bader_charge_e": -2.24}}, "mean_stress_in_the_plane_GPa": -10.0}, "r²SCAN": {"a_A": 3.352, "c_A": 4.424}, "PBEsol": {"a_A": 3.352, "c_A": 4.396}, "LDA": {"a_A": 3.326, "c_A": 4.347}, "gap_eV": {"r²SCAN+rVV10": 0.69, "r²SCAN": 0.7, "PBEsol": 0.43, "LDA": 0.38, "HSE06": 1.48}, "last_filled_and_first_empty_levels'_shifts_from_the_wurtzite_phase_eV": {"HSE06": [0.44, -0.57]}}}, "r²SCAN+rVV10_structure_of_the_wurtzite_phase": {"cell_A": [[10.042, 0.0, 0.0], [0.0, 11.596, 0.0], [0.0, 0.0, 9.889]], "fractional_positions": {"Al": "0.9967 0.0062 0.0023; 0.1682 0.2432 0.0039; 0.0027 0.1580 0.2517; 0.9937 0.0041 0.5039; 0.1580 0.2571 0.5047; 0.9971 0.1719 0.7512; 0.1563 0.4163 0.7467; 0.9836 0.6705 0.2595; 0.1580 0.9219 0.2530; 0.9941 0.4985 0.5106; 0.9919 0.6660 0.7418; 0.1543 0.9129 0.7518; 0.3292 0.1629 0.2603; 0.5072 0.4124 0.2606; 0.5073 0.2507 0.4987; 0.3367 0.5007 0.0170; 0.5063 0.7355 0.0050; 0.5118 0.9212 0.2617; 0.5196 0.7519 0.4985; 0.5124 0.8995 0.7503; 0.8377 0.2511 0.9973; 0.6702 0.1620 0.2580; 0.6730 0.9998 0.5057; 0.8355 0.2447 0.5024; 0.6728 0.1719 0.7450; 0.8354 0.4149 0.7481; 0.6622 0.4932 0.0040; 0.8307 0.9233 0.2627; 0.6764 0.4997 0.5014; 0.8304 0.7554 0.5094; 0.6749 0.6623 0.7501; 0.8407 0.9282 0.7474", "Ca": "0.1618 0.4090 0.2348; 0.3383 0.9894 0.9862; 0.3354 0.9921 0.4912; 0.3321 0.1597 0.7301; 0.5061 0.4203 0.7410; 0.3337 0.6897 0.7487; 0.6647 0.0091 0.9850; 0.8273 0.7599 0.9803", "Ti": "0.9968 0.5000 0.9888; 0.1594 0.7463 0.0131; 0.1495 0.7517 0.4910; 0.5008 0.2586 0.0088; 0.3400 0.6693 0.2430; 0.3235 0.4982 0.4971; 0.8318 0.4124 0.2459; 0.6739 0.6663 0.2505", "N": "0.9947 0.9985 0.1980; 0.1646 0.2187 0.1915; 0.9977 0.1666 0.4443; 0.1535 0.4234 0.4603; 0.0064 0.0100 0.6929; 0.1382 0.2645 0.6936; 0.0028 0.1717 0.9463; 0.1688 0.4177 0.9642; 0.9705 0.5176 0.1832; 0.1516 0.7478 0.2115; 0.9841 0.6590 0.4508; 0.1311 0.9055 0.4396; 0.9957 0.5011 0.7056; 0.1297 0.7601 0.6774; 0.0202 0.6540 0.9342; 0.1382 0.8973 0.9501; 0.3353 0.9926 0.2337; 0.5047 0.2487 0.2120; 0.3287 0.1965 0.4506; 0.5103 0.4208 0.4547; 0.3319 0.9542 0.7246; 0.5248 0.2395 0.6802; 0.3401 0.1916 0.9609; 0.4944 0.4220 0.9796; 0.3584 0.5096 0.2151; 0.5097 0.7503 0.2054; 0.3354 0.6751 0.4464; 0.5335 0.9036 0.4462; 0.3046 0.4985 0.6803; 0.5361 0.7476 0.6806; 0.3295 0.6646 0.9956; 0.5144 0.8766 0.9363; 0.6708 0.0033 0.2176; 0.8377 0.2478 0.1945; 0.6752 0.1668 0.4467; 0.8381 0.4128 0.4407; 0.6722 0.0037 0.7012; 0.8370 0.2528 0.6948; 0.6695 0.2022 0.9383; 0.8303 0.4161 0.9477; 0.6682 0.4931 0.2025; 0.8289 0.7573 0.2191; 0.6759 0.6614 0.4416; 0.8361 0.9182 0.4578; 0.7018 0.5112 0.6847; 0.8347 0.7531 0.7058; 0.6450 0.6414 0.9432; 0.8554 0.9396 0.9290"}}, "run_times": ["one phase's search with PET-MAD, and its r²SCAN+rVV10 relaxations in our DFT code, 2 runs (96 atoms): 181 to 259 s each on 8 vCPUs (AMD EPYC).", "one phase's r²SCAN+rVV10 relaxations in our DFT code as a clamped film, with starts and steps from PET-MAD (96 atoms): 143 s on 8 vCPUs (AMD EPYC).", "one route's r²SCAN+rVV10 relaxations and elastic bands in our DFT code, with starts and steps from PET-MAD (96 atoms): 675 s on 8 vCPUs (AMD EPYC 9755).", "r²SCAN+rVV10 single points in our DFT code, with a search for lower electronic states and Bader charges (96 atoms): 793 s on 8 vCPUs (AMD EPYC 9755).", "the phases, bands and saddle relaxed again in r²SCAN, in our DFT code, with steps from PET-MAD (96 atoms): 412 s on 8 vCPUs (AMD EPYC 9755).", "r²SCAN single points in our DFT code, with a search for lower electronic states (96 atoms): 809 s on 8 vCPUs (AMD EPYC 9755).", "the phases, bands and saddle relaxed again in PBEsol, in our DFT code, with steps from PET-MAD (96 atoms): 535 s on 8 vCPUs (AMD EPYC 9755).", "PBEsol single points in our DFT code, with a search for lower electronic states (96 atoms): 316 s on 8 vCPUs (AMD EPYC 9755).", "the phases, bands and saddle relaxed again in LDA, in our DFT code, with steps from PET-MAD (96 atoms): 381 s on 8 vCPUs (AMD EPYC 9755).", "LDA single points in our DFT code, with a search for lower electronic states (96 atoms): 220 s on 8 vCPUs (AMD EPYC 9755).", "HSE06 single points in our DFT code, with a search for lower electronic states (96 atoms): 56 s on one H100."]}